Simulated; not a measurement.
{"formula": "Li6BeZrF12", "space_group": "I4_1/amd", "property": "spin–orbit splittings at the band edges", "method": {"name": "r²SCAN with spin–orbit coupling", "program": "dft", "known_error": "In our tests on 11 semiconductors with no atom heavier than tellurium, r²SCAN's split-off energies were typically 5% under the measured ones (in Carrier and Wei, arXiv:cond-mat/0403409), while its gaps are usually too narrow, and its spin splittings have had only one test against measurement (Sakano et al., arXiv:1205.3005)."}, "notes": ["The bands, and so the gap, were made self-consistent with spin–orbit coupling, with no atom moved.", "The crystal has an inversion, which with time reversal keeps every level twofold, so no band's spins are split.", "Coordinates of k are in the reciprocal axes of the conventional cell.", "The remaining notes are on the crystal's structure and ground state.", "The gap of a halide in r²SCAN is typically 25 to 35% too narrow, by our tests."], "values": {"r²SCAN_gap_without_the_coupling_eV": 7.14, "r²SCAN_gap_with_the_coupling_eV": 7.14, "valence_top_at": "near k = (0.37, 0, 0.96)", "conduction_bottom_at": "near k = (0.4, 0.4, 0)", "valence_spin_splitting_meV": 0, "valence_spin_splitting_coefficient_α_eV_Å": 0, "conduction_spin_splitting_meV": 0, "conduction_spin_splitting_coefficient_α_eV_Å": 0}, "structure": {"origin_choice": 2, "cell": {"a": 6.542, "c": 18.397}, "sites": [["Li", "8e", 0, 0.25, 0.103], ["Li", "16f", 0.2352, 0, 0], ["Be", "4a", 0, 0.75, 0.125], ["Zr", "4b", 0, 0.25, 0.375], ["F", "16h", 0, 0.0197, 0.2901], ["F", "16h", 0, 0.0365, 0.5772], ["F", "16h", 0, 0.0572, 0.9255]], "relaxed_in": "r²SCAN", "starting_structure": "a measured one from the Crystallography Open Database"}, "ground_state": {"method": "r²SCAN", "program": "dft", "energy_above_hull_meV_per_atom": 10, "magnetic_order": "none"}, "notes_on_the_results": {"notes": ["Without the coupling, neither edge is a threefold level that lies clear of the other bands, so no split-off energy is given."]}, "run_times": {"this_property": ["r²SCAN+SOC single point with band energies (40 atoms, 32 k-points, with a search for the band edges over many further k-points): 25 s on 16 vCPUs (AMD EPYC)."]}}